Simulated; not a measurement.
{"formula": "Ba3V2O8", "space_group": "R-3m", "property": "point defect", "of": {"defect": "Cl on O's site", "site": ["O", "6c", 0, 0, 0.3276]}, "method": {"name": "DD-RSH-CAM supercell at one k-point, with the atoms held where r²SCAN left them after a search in PBEsol, and corrected for its size", "program": "Our DFT code for the hybrid's energies, with VASP 6.6.1 for the search and the defect's orbitals, our DFT code for the band gap and the permittivities, and pydefect 0.10.1 for the correction", "known_error": "Seventeen donors' levels were 0.19 eV from measured ones on average, but the six deeper than 0.1 eV were 0.4 off and the worst 1.7. Those checks against measurement, and any on this hybrid's levels in the notes, took its energies from VASP, and weren't repeated with our DFT code's, which are used here."}, "notes": ["Charges from +1 to −1 were calculated, in a supercell of 52 atoms whose images lie 9.8 Å apart. There, at one mean-value k-point, away from Γ, VASP relaxed nine defect structures with PBEsol, and then, with r²SCAN, the best at each charge that the defect held. A relaxation stops, often at its first step in the second functional, once it is predicted to gain under 4 meV more in the first or 8 meV in the second, and that gain is counted. One that runs out of steps may have up to 50 meV left. The size correction (after Kumagai and Oba) uses a static permittivity of 10 to 24 by axis. Of two sites it is on the one that is lowest at a charge of +1, by 0.12 eV in PBEsol. Its other charges were started only there, and on another site its levels may differ.", "Each charge's spin was chosen in PBEsol, at a k-point that splits degenerate levels, so a higher one may be the true one. Only the nearest neighbours are listed, so longer bonds may be left out.", "The remaining notes are on the crystal's structure and ground state.", "In our tests on thirteen oxides of pentavalent V, the gap in r²SCAN was from 13% narrower than the measured one to 30% wider, and more often wider."], "caution": "Some of these results are doubtful; see the notes after them.", "values": {"host_band_gap_eV": 7.22, "stable_charges": null, "transition_levels": [{"charges": "+1/0", "above_valence_band_eV": 3.68, "below_conduction_band_eV": 3.54}, {"charges": "0/-1", "above_valence_band_eV": null, "below_conduction_band_eV": null}]}, "structure": {"cell": {"a": 5.79, "c": 21.344}, "sites": [["Ba", "3a", 0, 0, 0], ["Ba", "6c", 0, 0, 0.2051], ["V", "6c", 0, 0, 0.4072], ["O", "6c", 0, 0, 0.3276], ["O", "18h", 0.161, 0.839, 0.5657]], "relaxed_in": "r²SCAN", "starting_structure": "a measured one from the Crystallography Open Database"}, "ground_state": {"method": "r²SCAN", "program": "our DFT code", "energy_above_hull_meV_per_atom": 0, "magnetic_order": "none"}, "notes_on_the_results": {"notes": ["VASP then ran DD-RSH-CAM on three of the defect's structures and on the perfect cell, with the atoms held. Those are the states that were stable in r²SCAN or might become so, and the hybrid hasn't tested any other charge. The valence-band top is the perfect cell's highest level, moved by r²SCAN's step from its k-point to the true top, and the gap of 7.2 eV is DD-RSH-CAM's by our DFT code. DD-RSH-CAM's share of exact exchange falls from 100% at short range to 27% at long range, which is the inverse of the crystal's electronic permittivity, and is half way between at 0.3 Å. Where a band edge is made of d levels whose shell isn't full, DD-RSH-CAM's gap can be far too wide: by 1 to 3 eV in the monoxides from MnO to NiO (Liu et al., 2020, J. Phys.: Condens. Matter 32, 015502). In our tests it is 0.7 eV too wide in TiO₂, whose shell is empty, and in LiCoO₂, whose cobalt has no moment, it is 6.5 eV where HSE06 gives 4.2. Our DFT code then ran each of VASP's DD-RSH-CAM supercells again, with its own PAW files, starting from VASP's spins, and sought no other spin. The hybrid's energies and forces, the potentials for its size corrections and the perfect cell's levels are all our DFT code's. VASP's runs give only the shapes and heights of the defect's orbitals, which decide whether a state counts, and the atoms' shares of the spin.", "The study in r²SCAN has these doubts. At a charge of −1, but for the move of the conduction-band bottom to HSE06's, electrons are bound hardly more deeply than in the perfect crystal, if at all, and may lie on the host. So that charge isn't counted. Whether a charge more negative than 0 is stable isn't known, since that turns on an energy that this method can't give. The hybrid ran only on its structures, so a level beside a charge of −1 isn't settled here either.", "As the Fermi level rises through the gap, the defect's charge seems to go from +1 to 0, then −1. (+1/0) lies 3.68 eV above the valence-band top and 3.54 eV below the conduction-band bottom. (0/−1) isn't settled, and came out 5.03 eV above the valence-band top and 2.19 eV below the conduction-band bottom.", "Counting from the valence-band top, the study from r²SCAN's energies, in HSE06's gap of 5.4 eV, has (+1/0) at 3.58 eV; (0/−1) at 4.67 eV. That puts (+1/0) 1.80 eV and (0/−1) 0.71 eV below HSE06's conduction-band bottom. Not all of that study's levels are settled. That study's figures are by VASP.", "At a charge of +1, it has 1 V at 2.16 Å and 1 Ba at 2.84 Å, where O had 1 V at 1.70 Å and 1 Ba at 2.62 Å. At a charge of 0, with one unpaired electron and 95% of the atoms' spin on one V, it has 1 V at 2.23 Å and 1 Ba at 2.84 Å, where O had 1 V at 1.70 Å and 1 Ba at 2.62 Å. At a charge of −1, with two unpaired electrons and 97% of the atoms' spin on one V, it has 1 V at 2.29 Å and 1 Ba at 2.85 Å, where O had 1 V at 1.70 Å and 1 Ba at 2.62 Å.", "At a charge of −1, DD-RSH-CAM leaves a force of 1.5 eV/Å, net of any in the perfect cell, on an atom, so that state might gain up to some tenths of an eV by relaxing."]}, "run_times": {"this_property": ["Our DFT code, r²SCAN DFPT permittivity and Born charges with their ground state (13 atoms, 4×4×4 k-mesh, 4×4×4 k-mesh for the density and further k-points of its own for the field's response): 6 s on 16 vCPUs (AMD EPYC).", "Our DFT code, RPA@r²SCAN dielectric matrix at one q-point with its ground state (13 atoms, 4 k-points, 862 empty bands, 150 eV screening cutoff): 9 s on 16 vCPUs (AMD EPYC).", "Our DFT code, DD-RSH-CAM single point (13 atoms, 25 k-points): 22 s on 16 vCPUs (AMD EPYC).", "Our DFT code, DD-RSH-CAM's screened stand-in single point with band energies (13 atoms, 25 k-points, bands at 3 k-points): 34 s on 16 vCPUs (AMD EPYC).", "Our DFT code, r²SCAN single point (13 atoms, 4×4×4 k-mesh): 16 s on 4 vCPUs (Intel Xeon Platinum 8488C).", "Our DFT code, HSE06 single point with band energies (13 atoms, 25 k-points, bands at 3 k-points): 24 s on 16 vCPUs (AMD EPYC).", "Our DFT code, r²SCAN single point with band energies (13 atoms, 108 k-points, bands at 4 k-points): 6 s on 4 vCPUs (AMD EPYC).", "Our DFT code, r²SCAN DFPT Γ-point phonons, permittivity and Born charges with their ground state (13 atoms, 4×4×4 k-mesh, 4×4×4 k-mesh for the density and further k-points of its own for the field's response): 41 s on 4 vCPUs (AMD EPYC 9R45).", "pydefect, finite-size charge corrections, 13 runs: 2 to 3 s each on 4 vCPUs, summing to 27 s.", "Our DFT code, DD-RSH-CAM single point of a supercell, 4 runs (52 atoms, 1 k-point): from 4.4 min to 20 min (spin-polarised) on 4 vCPUs (Intel Xeon), summing to 43 min.", "Its runs, timed or not, include those on the perfect crystal, and the semilocal search for the defect's structures."]}}